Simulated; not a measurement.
{"material": "amorphous Ga₀.₈Y₀.₂O₁.₅ on GaN", "family": "amorphous insulators on GaN and silicon carbide", "design": {"channel": "GaN", "host": "Ga", "guest": "Y", "share": 0.2, "nitrogen": 0}, "what": "one cell of amorphous Ga₀.₈Y₀.₂O₁.₅", "formula": "Ga37Y9O69", "method": "Quenched from the melt with the learned potential PET-MAD, which also gave the vibrations, and relaxed with its cell in r²SCAN (our DFT code). The gap with vibrations is from one snapshot, so its difference from the gap at rest is noisy. A gap is at Γ. It passes over one filled level for every 20 anions, and up to as many empty ones that are spread over fewer than ten atoms. The optical permittivity is from r²SCAN in VASP.", "check_against_measurements": {"summary": "Barriers for holes were compared with 18 photoemission values from three groups, mostly of simple oxides on GaN. A change of insulator within one group's values was 0.63 eV off, against 1.03 eV for predicting no change, but among the metal oxides alone it was hardly better than predicting no change. Barriers for electrons failed the same check (1.6 eV off, no better than no change), and oxynitrides, the interface's own dipole and the other properties are unchecked.", "properties": {"barrier for holes": {"bar": "missed, with an error in a change of 0.63 eV, where 0.5 was allowed and predicting no change gives 1.03", "least_change_taken_as_resolved": "0.65 eV"}}, "failed": {"barrier for electrons": "an error in a change of 1.63 eV, against a bar of 0.50 and 1.60 for predicting no change"}}, "known_limit": "Against 12 measured cases on GaN and SiC, ten of this method's conduction edges were within about 0.8 eV, as often high as low. MgO's was about 3 eV too low, and that of an oxide of Al and Ti 1.5 eV too high. So a change in the barrier for electrons between insulators was no better than predicting none.", "caveats": ["By our own rule, a cell is partly crystallised if its cations' strongest Bragg peak is over half a perfect crystal's. Glassy ones have 0.15 to 0.4 of it, and some lie between.", "The hybrid's gaps of these glasses can miss those of real films by about 2 eV either way. Silica's is 9.9 eV against a measured 8.9 (Afanas'ev and Stesmans, 2000), and MgO's barriers on GaN are 2.3 eV for holes and 0.1 for electrons, against a measured 1.2 and 2.8 (Supardan and colleagues, 2019)."], "quench_ps": 14.1, "partly_crystallised": false, "density_g_cm3": 5.095, "optical_permittivity_zz": 3.526, "gap_ev": {"r2scan": 2.862, "hse06": 3.973, "dielectric_dependent_pbe0": 5.041, "dielectric_dependent_pbe0_with_vibrations": 4.478}, "cations": {"Ga": {"anions_around": 4.486, "median_bond_angstrom": 1.879}, "Y": {"anions_around": 6.889, "median_bond_angstrom": 2.317}}, "largest_force_left_ev_angstrom": 0.051, "structure_from_learned_potential": {"lattice_angstrom": [[11.496, 0.0, 0.0], [0.0, 11.496, 0.0], [0.0, 0.0, 11.496]], "sites_fractional": [["O", 0.6551, 0.2082, 0.3863], ["O", 0.9983, 0.8159, 0.6889], ["O", 0.4388, 0.8715, 0.0582], ["O", 0.5754, 0.2629, 0.6544], ["Ga", 0.7303, 0.4731, 0.143], ["Ga", 0.3371, 0.0002, 0.7994], ["Ga", 0.5467, 0.1818, 0.8073], ["Ga", 0.0811, 0.678, 0.6609], ["O", 0.8527, 0.6389, 0.3568], ["Y", 0.017, 0.9776, 0.3066], ["O", 0.211, 0.9806, 0.6984], ["Ga", 0.7794, 0.9462, 0.5599], ["Y", 0.3857, 0.7647, 0.6262], ["O", 0.533, 0.7227, 0.4501], ["Ga", 0.7201, 0.9564, 0.1711], ["Ga", 0.8423, 0.7902, 0.736], ["Ga", 0.4863, 0.3366, 0.0735], ["O", 0.0335, 0.6336, 0.5142], ["O", 0.8308, 0.0372, 0.2502], ["Ga", 0.2495, 0.0113, 0.5428], ["O", 0.2726, 0.7018, 0.4798], ["Ga", 0.5888, 0.5999, 0.8173], ["O", 0.1314, 0.8229, 0.888], ["Ga", 0.7892, 0.1295, 0.3775], ["O", 0.1993, 0.5518, 0.2838], ["O", 0.7201, 0.5139, 0.7693], ["Ga", 0.3621, 0.3712, 0.8287], ["Y", 0.5112, 0.9068, 0.3614], ["O", 0.0794, 0.4231, 0.1323], ["O", 0.0617, 0.7732, 0.3138], ["O", 0.1082, 0.9637, 0.1235], ["O", 0.9971, 0.3305, 0.8796], ["O", 0.8085, 0.398, 0.0214], ["Ga", 0.7867, 0.48, 0.4045], ["O", 0.328, 0.8587, 0.2889], ["O", 0.3322, 0.1305, 0.1546], ["O", 0.9532, 0.7721, 0.0914], ["O", 0.4962, 0.4645, 0.7987], ["O", 0.1783, 0.4447, 0.5333], ["Ga", 0.2433, 0.552, 0.4357], ["Ga", 0.2009, 0.0848, 0.0749], ["Ga", 0.7322, 0.2623, 0.9917], ["O", 0.5784, 0.0283, 0.2047], ["Y", 0.8918, 0.5005, 0.8684], ["O", 0.0478, 0.5659, 0.9677], ["O", 0.6421, 0.5595, 0.281], ["O", 0.8536, 0.7002, 0.8633], ["O", 0.7704, 0.7649, 0.5939], ["Ga", 0.9466, 0.7442, 0.436], ["O", 0.9973, 0.0408, 0.8431], ["Ga", 0.5025, 0.6019, 0.3457], ["Ga", 0.3218, 0.4256, 0.2525], ["Y", 0.511, 0.1246, 0.544], ["O", 0.8242, 0.1117, 0.5433], ["O", 0.09, 0.1992, 0.0479], ["O", 0.1422, 0.1109, 0.2834], ["O", 0.0524, 0.2825, 0.6184], ["O", 0.8196, 0.4125, 0.2637], ["Ga", 0.7372, 0.6878, 0.2568], ["Ga", 0.0802, 0.9272, 0.778], ["O", 0.6346, 0.9775, 0.4966], ["Ga", 0.5545, 0.1877, 0.2661], ["O", 0.2294, 0.6821, 0.7124], ["Ga", 0.2134, 0.2911, 0.5896], ["O", 0.9415, 0.1914, 0.3732], ["O", 0.0087, 0.5412, 0.7176], ["O", 0.6218, 0.7171, 0.9212], ["O", 0.2374, 0.4441, 0.8941], ["Ga", 0.2919, 0.1626, 0.3157], ["O", 0.6755, 0.2783, 0.8444], ["O", 0.6112, 0.2239, 0.0932], ["O", 0.4396, 0.1072, 0.3633], ["Ga", 0.6475, 0.6647, 0.5598], ["Ga", 0.4631, 0.5714, 0.0727], ["O", 0.4053, 0.8535, 0.801], ["O", 0.2021, 0.7247, 0.0903], ["Ga", 0.932, 0.2334, 0.5293], ["O", 0.295, 0.0458, 0.944], ["O", 0.5443, 0.6764, 0.6824], ["O", 0.4427, 0.2619, 0.9277], ["O", 0.603, 0.0548, 0.8983], ["Ga", 0.1059, 0.4027, 0.9774], ["Ga", 0.8137, 0.7524, 0.0079], ["Y", 0.0523, 0.2749, 0.2374], ["Ga", 0.2068, 0.8062, 0.3801], ["Ga", 0.3403, 0.7822, 0.1508], ["Ga", 0.086, 0.8376, 0.0371], ["O", 0.3925, 0.9361, 0.5304], ["O", 0.4454, 0.0874, 0.7237], ["O", 0.3581, 0.4504, 0.0966], ["Y", 0.2151, 0.6398, 0.8983], ["Ga", 0.63, 0.3884, 0.7304], ["O", 0.2693, 0.1651, 0.5026], ["O", 0.6782, 0.518, 0.5141], ["Ga", 0.4824, 0.7936, 0.9256], ["O", 0.4018, 0.6517, 0.9498], ["O", 0.8321, 0.1378, 0.966], ["O", 0.6742, 0.8292, 0.2587], ["O", 0.7825, 0.9408, 0.7436], ["O", 0.7567, 0.9059, 0.0193], ["Ga", 0.7585, 0.0122, 0.8889], ["Y", 0.4694, 0.0633, 0.0414], ["O", 0.8948, 0.8948, 0.452], ["O", 0.4459, 0.6666, 0.2003], ["O", 0.586, 0.47, 0.0574], ["Ga", 0.9874, 0.1758, 0.9221], ["O", 0.2282, 0.3125, 0.3095], ["O", 0.3192, 0.2958, 0.7008], ["Ga", 0.0218, 0.4585, 0.5809], ["Y", 0.0534, 0.6093, 0.1716], ["O", 0.7803, 0.6309, 0.1108], ["O", 0.3935, 0.496, 0.3886], ["O", 0.4631, 0.3155, 0.2341], ["O", 0.1446, 0.9335, 0.4559], ["O", 0.8937, 0.3965, 0.5054]]}, "structure_after_r2scan": {"lattice_angstrom": [[10.993, 0.012, 0.385], [0.012, 11.642, 0.098], [0.385, 0.098, 11.434]], "sites_fractional": [["O", 0.6531, 0.2172, 0.3781], ["O", 0.0054, 0.8134, 0.6814], ["O", 0.4494, 0.867, 0.0551], ["O", 0.5902, 0.2686, 0.642], ["Ga", 0.7229, 0.4623, 0.1511], ["Ga", 0.3422, 0.0012, 0.8007], ["Ga", 0.5657, 0.1901, 0.7932], ["Ga", 0.0834, 0.6712, 0.663], ["O", 0.8603, 0.631, 0.354], ["Y", 0.0179, 0.9832, 0.311], ["O", 0.2089, 0.9904, 0.7058], ["Ga", 0.7824, 0.9657, 0.5747], ["Y", 0.3923, 0.7692, 0.6252], ["O", 0.5408, 0.716, 0.456], ["Ga", 0.7371, 0.9521, 0.1636], ["Ga", 0.8396, 0.7722, 0.7269], ["Ga", 0.448, 0.3154, 0.0824], ["O", 0.0457, 0.6331, 0.5125], ["O", 0.834, 0.036, 0.2517], ["Ga", 0.2512, 0.0189, 0.5457], ["O", 0.2776, 0.7143, 0.4789], ["Ga", 0.5828, 0.5963, 0.8242], ["O", 0.1249, 0.8254, 0.8907], ["Ga", 0.7719, 0.1104, 0.3916], ["O", 0.1776, 0.5579, 0.2936], ["O", 0.7273, 0.5229, 0.7697], ["Ga", 0.3697, 0.3686, 0.816], ["Y", 0.5156, 0.9139, 0.3579], ["O", 0.0753, 0.4238, 0.1358], ["O", 0.0579, 0.7846, 0.3227], ["O", 0.0999, 0.966, 0.1212], ["O", 0.0038, 0.3341, 0.8757], ["O", 0.8089, 0.3884, 0.0293], ["Ga", 0.7821, 0.47, 0.4066], ["O", 0.3327, 0.8644, 0.2852], ["O", 0.3469, 0.168, 0.1274], ["O", 0.9383, 0.7687, 0.1004], ["O", 0.4994, 0.4669, 0.7734], ["O", 0.1787, 0.4475, 0.5448], ["Ga", 0.215, 0.5718, 0.4461], ["Ga", 0.2014, 0.0923, 0.0834], ["Ga", 0.7223, 0.2674, 0.981], ["O", 0.5878, 0.0242, 0.1959], ["Y", 0.8858, 0.5019, 0.8798], ["O", 0.0476, 0.5655, 0.9725], ["O", 0.6443, 0.5519, 0.2976], ["O", 0.8733, 0.7, 0.8612], ["O", 0.8, 0.7166, 0.5836], ["Ga", 0.9334, 0.7414, 0.4506], ["O", 0.9678, 0.0384, 0.8374], ["Ga", 0.4918, 0.6058, 0.3499], ["Ga", 0.2953, 0.4351, 0.2689], ["Y", 0.4976, 0.1492, 0.5367], ["O", 0.8097, 0.1237, 0.5709], ["O", 0.0887, 0.2031, 0.0409], ["O", 0.1561, 0.1158, 0.2562], ["O", 0.0457, 0.2776, 0.624], ["O", 0.8262, 0.4053, 0.2655], ["Ga", 0.7435, 0.681, 0.2541], ["Ga", 0.0701, 0.9222, 0.7791], ["O", 0.6521, 0.999, 0.4761], ["Ga", 0.5588, 0.1865, 0.2573], ["O", 0.2344, 0.6777, 0.714], ["Ga", 0.2145, 0.2954, 0.5891], ["O", 0.9388, 0.1707, 0.3836], ["O", 0.0026, 0.5385, 0.7197], ["O", 0.6404, 0.7189, 0.918], ["O", 0.2466, 0.4483, 0.8916], ["Ga", 0.301, 0.1866, 0.3024], ["O", 0.6949, 0.2921, 0.8271], ["O", 0.5959, 0.2231, 0.0915], ["O", 0.4366, 0.0992, 0.3516], ["Ga", 0.6513, 0.6486, 0.5635], ["Ga", 0.4558, 0.5585, 0.0772], ["O", 0.4065, 0.852, 0.8034], ["O", 0.2034, 0.7258, 0.0902], ["Ga", 0.9268, 0.2304, 0.5325], ["O", 0.3005, 0.0391, 0.9507], ["O", 0.5537, 0.6878, 0.6922], ["O", 0.4481, 0.2645, 0.9158], ["O", 0.6248, 0.0653, 0.884], ["Ga", 0.1075, 0.403, 0.9788], ["Ga", 0.8023, 0.7469, 0.001], ["Y", 0.0298, 0.2748, 0.2333], ["Ga", 0.2037, 0.8183, 0.3872], ["Ga", 0.3422, 0.7816, 0.1527], ["Ga", 0.0801, 0.8373, 0.045], ["O", 0.3986, 0.9399, 0.5317], ["O", 0.4594, 0.0878, 0.7207], ["O", 0.3383, 0.4453, 0.1075], ["Y", 0.2195, 0.6419, 0.9007], ["Ga", 0.6458, 0.4036, 0.6975], ["O", 0.2777, 0.1712, 0.5034], ["O", 0.6707, 0.4942, 0.5358], ["Ga", 0.4933, 0.7927, 0.9205], ["O", 0.4227, 0.6391, 0.9409], ["O", 0.8285, 0.1436, 0.9791], ["O", 0.681, 0.8225, 0.2513], ["O", 0.7758, 0.9207, 0.7334], ["O", 0.7654, 0.9066, 0.0085], ["Ga", 0.7877, 0.0158, 0.8804], ["Y", 0.4847, 0.0569, 0.0313], ["O", 0.889, 0.8979, 0.4636], ["O", 0.4439, 0.6604, 0.1994], ["O", 0.5765, 0.453, 0.0722], ["Ga", 0.9848, 0.1819, 0.9213], ["O", 0.1981, 0.3168, 0.3236], ["O", 0.3279, 0.2907, 0.6914], ["Ga", 0.0143, 0.4474, 0.5925], ["Y", 0.0354, 0.6066, 0.1781], ["O", 0.7783, 0.6165, 0.1064], ["O", 0.3749, 0.5039, 0.3944], ["O", 0.4404, 0.308, 0.2573], ["O", 0.1453, 0.9503, 0.4581], ["O", 0.8942, 0.3914, 0.5032]]}, "run_times": ["r²SCAN and HSE06 on the channel's crystal in our DFT code (4 atoms): 11 s on 16 vCPUs (Intel Xeon).", "melt, quench and vibrations of the glass with PET-MAD, 6 runs (115 atoms): 2,628 to 3,649 s each on 4 vCPUs (AMD EPYC).", "r²SCAN relaxation of the glass in our DFT code, 6 runs (115 atoms): 201 to 495 s each on 16 vCPUs (AMD EPYC).", "levels of the glass in our DFT code, once with HSE06 and twice with dielectric-dependent PBE0, 6 runs (115 atoms): 337 to 720 s each on 16 vCPUs (AMD EPYC, Intel Xeon).", "melt and quench of the insulator on the channel with PET-MAD, 10 runs (302 atoms): 763 to 1,830 s each on 16 vCPUs (AMD EPYC, Intel Xeon).", "r²SCAN relaxation of the stack in our DFT code, 10 runs (392 atoms): 367 to 997 s each on 16 vCPUs (Intel Xeon)."]}